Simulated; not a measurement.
{"formula": "InZr4Se8", "space_group": "R-3m", "property": "optical response and colour of a metal", "method": {"name": "r²SCAN+rVV10", "program": "dft", "known_error": "In our tests on 21 metals, its reflectance near 633 nm missed the measured one by 4 percentage points in the median, but by 19 to 28 in copper, TiN and AuAl₂, and in an earlier test by 38 in VN."}, "notes": ["The spectrum is that of independent particles, without local fields or spin–orbit coupling. The free electrons' damping isn't calculated, but taken as 0.1 eV. The transitions between bands are smeared by 0.1 eV, and their lifetimes, which would smooth peaks and dips, are left out.", "A reflectance is a flat surface's at normal incidence, and the colour is that of its mirror reflection in daylight. They and ε are means over polarisations. The film is free-standing and has that mean ε, and the sunlight is AM1.5G. The sphere is far smaller than the wavelength, and a value for a range is a mean over photon energy.", "The lowest plasmon is taken as the first energy at which ε₁ rises through zero with an ε₂ under 2, or under 5 if that zero is sharp. The strongest peak of energy loss can lie far higher. Over 8 eV ε₁ often grazes zero, so the plasmon can be many eV wide, and another zero could have counted. Its energy hasn't been tested against measurement."], "structure": {"cell": {"a": 7.527, "c": 21.907}, "sites": [["In", "3a", 0, 0, 0], ["Zr", "3b", 0, 0, 0.5], ["Zr", "9d", 0.5, 0, 0.5], ["Se", "6c", 0, 0, 0.2392], ["Se", "18h", 0.166, 0.834, 0.5737]], "relaxed_in": "r²SCAN+rVV10", "starting_structure": "a calculated one from the Alexandria database"}, "values": {"unscreened_plasma_energy_of_free_electrons_eV": 1.99, "least_unscreened_plasma_energy_over_polarisations_eV": 0.78, "polarisation_of_plasmon_and_onset": "across c", "lowest_plasmon_eV": 17.57, "interband_onset_eV": null, "reflectance_percent": {"450 nm": 32, "550 nm": 44, "633 nm": 35, "650 nm": 35}, "permittivity_at_633_nm": {"ε1": 11, "ε2": 8.3}, "interband_ε2": {"0.5 eV": 11, "0.75 eV": 4.1, "1 eV": 2.9, "1.25 eV": 3.1, "1.5 eV": 3.5, "2 eV": 8.5, "3 eV": 5.2, "5 eV": 9.3}, "colour_CIELAB": {"L*": 70, "a*": -12, "b*": 11, "C*": 16}, "sunlight_absorbed_by_an_opaque_piece_percent": 67, "daylight_through_a_10_nm_film_percent": 34, "width_of_hyperbolic_range_eV": 0.04, "absorption_of_a_small_sphere_in_water_um2_per_um3": {"400 to 700 nm": 16, "700 to 1350 nm": 3.6}, "mean_interband_ε2_from_800_to_2500_nm": 4.2}, "ground_state": {"method": "r²SCAN+rVV10", "program": "dft", "energy_above_hull_meV_per_atom": 21, "magnetic_order": "none"}, "notes_on_the_results": {"notes": ["The free electrons' plasma energy is 1.99 eV (2.4 across c and 0.8 along c). The plasmon is given for light polarised across c, where the crystal conducts best. That polarisation's ε₁ first rises through zero at 0.86 eV, but with an ε₂ of 3.8 that is too damped to count as a plasmon. With such a loss a zero counts only if its width is under a fifth of its energy, and this one's width is 0.26 eV, which depends on the assumed damping. The lowest zero that is sharp, or has little loss, is the plasmon at 17.57 eV.", "Up to 8 eV, the mean ε₂ of the transitions between bands has local peaks of 15 at 2.3 eV and 10 at 5.5 eV. For light polarised across c, the ε₂ of the transitions between bands is already over 1 at 0.3 eV, the lowest energy that is looked at, so no onset is given. A clear window, in which it stays under 1 just above the plasmon, is looked for only where the plasmon lies under 5 eV.", "At 633 nm, by axis, ε is 13 + 10i across c and 7.6 + 4.2i along c. Depending on the polarisation, it reflects 39% across c and 26% along c, a contrast of 13 points.", "Between 0.5 and 5 eV, a small sphere of it in water absorbs with its most prominent peak at 0.78 eV, where its cross-section for each volume is 12 μm² per μm³ and ε is −2.4 + 4.7i for the polarisation that absorbs most. By 5 eV that cross-section has risen further, to 29. The sphere's plasmon needs ε₁ near −3.5 and a small ε₂.", "From 0.3 eV, the lowest energy that is looked at, to 0.85 eV, ε₁ is negative for one polarisation and positive for another, and that is the widest of several such stretches. But to count as hyperbolic it has to be larger in size than ε₂ in both, and no such range is 0.05 eV wide. Within that stretch it comes nearest at 0.66 eV, where ε is −7.9 + 7.4i across c and 6.3 + 5.7i along c."]}, "run_times": {"this_property": ["r²SCAN+rVV10 single point with independent-particle optics (13 atoms, 196 k-points, 215 bands, k·p interpolation between the k-points): 64 s on 16 vCPUs (AMD EPYC)."]}}